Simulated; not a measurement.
{"formula": "Co2B", "space_group": "I4/mcm", "property": "dilute substitutional solute", "of": {"solute": "Pt"}, "method": {"name": "r²SCAN supercell, relaxed in a fixed cell and corrected for its strain", "program": "dft", "known_error": "In pure non-magnetic metals, plain r²SCAN missed 22 measured heats of solution by 0.13 eV on average and up to 0.5, 32 changes of volume by 0.6 Å³ and up to 3.8, with transition metals' the worst, and 18 bindings with a vacancy by 0.07 eV and up to 0.2, and all three heats at saturation were 0.3 to 0.7 eV too high; no compound was checked; no magnet was checked in this functional."}, "notes": ["Those differ slightly, which adds to the error of any difference between the runs, and can by itself fail a check.", "One atom of Pt took the place of one of Co or B in a ferromagnetic supercell of 96 atoms that repeats every 9.8 Å, and the atoms were relaxed in the fixed cell. Each of two unlike sites was calculated.", "No site between the atoms was calculated. Each relaxation kept its starting symmetry, so a lower form with less would have been missed. Zero-point motion and the entropy of vibrations are left out.", "The remaining notes are on the crystal's structure and ground state.", "r²SCAN puts the magnetic metals Cr, Fe and Co too low in energy beside many of their compounds, so one that has been made can seem unstable, most of all where that element is among its competing phases.", "r²SCAN can give a metal moments that are too large, or that the real one lacks, and can choose the wrong order."], "structure": {"cell": {"a": 4.92, "c": 4.26}, "sites": [["Co", "8h", 0.1689, 0.6689, 0], ["B", "4a", 0, 0, 0.25]], "relaxed_in": "r²SCAN", "starting_structure": "a measured one from the Crystallography Open Database"}, "values": {"replaces": "Co", "heat_of_solution_from_its_element_eV": 0.66, "chemical_potential_of_the_replaced_atom_for_that_heat_from_its_element_eV": 0.0, "heat_of_solution_at_saturation_eV": 1.13, "change_of_volume_Å3_per_solute_atom": 6.4, "solute_moment_μB": 0.2}, "ground_state": {"method": "r²SCAN", "program": "dft", "energy_above_hull_meV_per_atom": 9, "magnetic_order": "ferromagnetic"}, "notes_on_the_results": {"notes": ["Its heat of solution on Co is 0.66 eV, counted from fcc Pt (space group Fm-3m). That is for the growth of the host that favours the solute most, with a chemical potential, counted from the element at 0 K, of 0.00 eV for Co, in equilibrium with solid CoB from the Materials Project. It would be 3.92 eV on B, in the growth that favours each. At saturation the heat on Co is 1.13 eV, with chemical potentials, counted from the elements at 0 K, of −0.47 eV for Pt and 0.00 eV for Co, in equilibrium with solid CoB from the Materials Project and solid Co₃Pt from the Materials Project. The higher that is, the less dissolves.", "Relaxing moves the nearest atoms: 4 B by 0.10 Å outwards on average; 3 Co by 0.09 Å outwards on average. By the cell's stress and the host's bulk modulus, each atom of Pt would swell the crystal by 6.4 Å³, or 74% of a mean atom's volume. For the fixed cell's strain, 0.03 eV has been taken off its energy there. For so large a misfit, larger cells changed the heats by up to 0.2 eV in our tests. The Pt has a moment of 0.20 μB, along the host's. It changes the crystal's net moment by −1.10 μB."]}, "run_times": {"this_property": ["Choice of a supercell: 2 s on 16 vCPUs (Intel Xeon).", "r²SCAN single point, 7 runs (spin-polarised): from 36 s (6 atoms, 3,200 k-points) to 8.6 min (96 atoms, 200 k-points) on 16 vCPUs (AMD EPYC), summing to 16 min.", "r²SCAN single point (96 atoms, 200 k-points, spin-polarised): 17 min on 32 vCPUs (Intel Xeon).", "r²SCAN relaxation in a fixed cell, 4 runs (96 atoms, 16 k-points, spin-polarised): from 85 s (4 steps) to 2.5 min (5 steps) on 16 vCPUs (AMD EPYC), summing to 8.1 min.", "r²SCAN single point (96 atoms, 16 k-points, spin-polarised): 4.8 min on 16 vCPUs (AMD EPYC).", "Together these used 17 vCPU-hours.", "Its runs, timed or not, include those on the perfect crystal, but not any shared ones behind its elements' energies and its competing phases."]}}